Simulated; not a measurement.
{"formula": "ScGeTe", "space_group": "P4/nmm", "property": "plasma frequency and Fermi velocity", "method": {"name": "r²SCAN", "program": "The DFT code and BoltzTraP2 26.3.1", "known_error": "In our tests on 28 metals, its plasma frequencies missed the measured ones by 13% in the median and were mostly too high, most of all in the magnets Fe and FeSn, at 1.7 and 2.6 times the measured."}, "notes": ["BoltzTraP2 interpolated the bands from 360 irreducible k-points. The sums over the Fermi surface are at 300 K, without spin–orbit coupling. The plasma frequency is Drude's, unscreened. All electrons are taken to have one mean free path λ, which isn't calculated. Correlations that make electrons heavier are left out."], "values": {"plasma_frequency_eV": 5.33, "rms_fermi_velocity_1e5_m_per_s": 7.15, "resistivity_times_mean_free_path_1e-16_ohm_m2": 13.3, "lowest_plasma_frequency_eV": 3.54, "highest_plasma_frequency_eV": 6.02, "resistivity_times_mean_free_path_along_best_axis_1e-16_ohm_m2": 10.9, "resistivity_times_mean_free_path_along_worst_axis_1e-16_ohm_m2": 23.7}, "structure": {"origin_choice": 2, "cell": {"a": 3.867, "c": 8.945}, "sites": [["Sc", "2c", 0.25, 0.25, 0.2532], ["Ge", "2a", 0.75, 0.25, 0], ["Te", "2c", 0.25, 0.25, 0.6318]], "relaxed_in": "r²SCAN", "starting_structure": "a calculated one from the Alexandria database"}, "ground_state": {"method": "r²SCAN", "program": "dft", "energy_above_hull_meV_per_atom": 143, "magnetic_order": "none"}, "notes_on_the_results": {"notes": ["The plasma frequency is 6.02 eV in the ab plane and 3.54 along c, with a root mean square of 5.33. On their own k-mesh, these sums have 0.47 states per eV and atom at the Fermi level.", "The resistivity times λ is 10.9 × 10⁻¹⁶ Ω m² in the ab plane and 23.7 along c, with a harmonic mean of 13.3."]}, "run_times": {"this_property": ["r²SCAN single point with band energies, 2 runs (6 atoms, 294 k-points): 11 s (bands at 72 k-points) and 13 s (bands at 147 k-points) on 4 vCPUs (AMD EPYC).", "r²SCAN single point with band energies, 3 runs (6 atoms, 294 k-points): from 7 s (bands at 360 k-points) to 8 s (bands at 320 k-points) on 16 vCPUs (AMD EPYC), summing to 22 s.", "BoltzTraP2, band interpolation and Boltzmann transport, 3 runs (6 atoms, 4 bands): from 8 s (72 irreducible k-points) to 10 s (360 irreducible k-points) on 4 vCPUs (AMD EPYC), summing to 27 s.", "Together these used 9.3 vCPU-minutes."]}}